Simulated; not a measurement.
{"material": "P4/mmm TiAl(101) on P6₃/mmc V₂AlC(0001)", "family": "joints between two conductors", "design": {"substrate": "V2AlC", "film": "TiAl", "fit": 1}, "method": "One abrupt interface between two stoichiometric slabs in vacuum, at 0 K, with the film strained to the substrate. Indices are on the axes of each space group's standard setting. Each crystal was relaxed beforehand in r²SCAN+rVV10 in VASP. The learned potential PET-MAD ranked its faces and endings, and with D3 chose the arrangement, and but for magnetic metals and some other magnets set the film's thinning and inner displacements and each slab's far face, which DFT holds as they are. r²SCAN+rVV10 in our DFT code (PAW, 480 eV, dipole correction) relaxed up to 6 Å on each side of the interface, and the same atoms of each slab alone, for up to three pairs of endings. The values are those of the pair with the highest work of separation less the cost of its two cuts, which is the potential's less what the bare slabs gain in DFT.", "check_against_measurements": {"summary": "The works were compared with published values for 30 pairs. The 6 pairs of solid elements, whose values rest on estimated surface energies, were 0.27 J/m² off (root mean square), but the 24 of a metal on a carbide, nitride or boride, mostly measured as liquid drops and then raised by 28% (the median by which the solid metals' calculated surface energies exceed their liquids' measured surface tensions), were 1.3 J/m² too high on average, and their differences hardly beat predicting none (1.15 against 1.26 J/m²). The work functions of 41 faces, nearly all of elements, were 0.31 eV off, and 0.11 eV too low on average. Works between other compounds, and the distance, are unchecked. About a fifth of the library was added after this comparison: most of its magnets, ordered alloys and semimetals, every crystal of over 24 atoms, and those with Pr, Nd or a noble gas.", "properties": {"work of separation": {"bar": "missed, with an error in a change of 1.18 J/m², against a bar of 0.45 and 1.44 for predicting no change", "least_change_taken_as_resolved": "1.45 J/m²"}, "contact potential": {"bar": "missed, with an error in a change of 0.41 eV, against a bar of 0.30 and 0.82 for predicting no change", "least_change_taken_as_resolved": "0.45 eV"}}}, "warnings": ["Nothing tests how far the two crystals would react in time, or whether this interface could be grown. Other faces, endings or oxygen contents can give very different values."], "substrate": {"formula": "V2AlC", "space_group": "P6_3/mmc", "lattice_lengths_A": [2.88, 2.88, 13.097], "face": "(0001)", "cells_in_the_ending": 1, "outer_planes_before_relaxing": "V, C at 1.1 Å, V at 2.3 Å", "on_the_relaxed_bare_face": "each element's outermost atom lies at a depth of 0.0 Å for V, 1.0 Å for C and 4.4 Å for Al", "bare_work_function_eV": 4.91}, "film": {"formula": "TiAl", "space_group": "P4/mmm", "lattice_lengths_A": [2.806, 2.806, 4.061], "face": "(101)", "cells_in_the_ending": 1, "outer_planes_before_relaxing": "TiAl, TiAl at 2.3 Å", "on_the_relaxed_bare_face": "each element's outermost atom lies at a depth of 0.0 Å for Al and 0.1 Å for Ti", "note": "The lattice lengths are the unstrained crystal's, and the bare levels the strained film's.", "bare_work_function_eV": 4.42}, "fit": "2 cells of TiAl(101) on 4 of V₂AlC(0001), with [1-1-1] along [11-20], in 28.7 Å² and 52 atoms; the film is strained by +2.6% and +1.0% in the plane and −0.6% along its normal", "values": {"work_of_separation_J_per_m2": 5.16, "shortest_distance_across_A": 2.72, "contact_potential_eV": -0.49}, "standard_errors": {}, "definitions": {"work_of_separation_J_per_m2": "The energy to part the interface into two relaxed slabs, with the film still strained.", "shortest_distance_across_A": "The shortest distance between an atom of the substrate and one of the film.", "contact_potential_eV": "The film's work function less the substrate's, on the bare faces that join."}, "search": ["the learned potential PET-MAD, with D3's dispersion, relaxed 32 placings of 2 pairs of endings, and has a work of separation of 5.53 J/m² for this one", "V₂AlC ends, before relaxing and in one cell of its face, in V, C at 1.1 Å, V at 2.3 Å", "TiAl ends, before relaxing and in one cell of its face, in TiAl, TiAl at 2.3 Å", "TiAl's (101) is (111) on the fcc-like axes that are often used for it"], "other_endings": [], "bonding": "shortest distance across 2.72 Å (Al–V, the film's atom first); contacts within 1.17 times their covalent radii and 0.7 Å of both atoms' shortest: Al–V 20.9 per nm² at 2.72–2.75 Å, Ti–V 20.9 per nm² at 2.75–2.79 Å", "structure": {"cell_A": [[5.759, 0.0, 0.0], [-2.88, 4.988, 0.0], [0.0, 0.0, 35.84]], "symbols": "Al V C V Al V C V Al V C V Al V C V Al V C V Al V C V Al V C V Al V C V Ti Al Ti Al Ti Al Ti Al Ti Al Ti Al Ti Al Ti Al Ti Al Ti Al", "substrate_atoms": 32, "positions_from_the_learned_potential_A": [[0.0, 1.67, 6.71], [1.44, 0.83, 8.91], [0.0, 0.0, 10.03], [0.0, 1.67, 11.17], [1.44, 0.83, 13.32], [0.01, 1.66, 15.46], [0.01, 0.0, 16.58], [1.43, 0.82, 17.75], [-1.44, 4.16, 6.71], [0.0, 3.33, 8.91], [-1.44, 2.5, 10.03], [-1.44, 4.16, 11.17], [0.0, 3.33, 13.32], [-1.43, 4.16, 15.46], [-1.44, 2.49, 16.58], [-0.01, 3.32, 17.75], [2.88, 1.67, 6.71], [4.32, 0.83, 8.91], [2.88, 0.0, 10.03], [2.88, 1.67, 11.17], [4.32, 0.83, 13.32], [2.87, 1.66, 15.48], [-0.01, 4.98, 16.61], [4.33, 0.83, 17.7], [1.44, 4.16, 6.71], [2.88, 3.33, 8.91], [1.44, 2.5, 10.03], [1.44, 4.16, 11.17], [2.88, 3.33, 13.32], [1.43, 4.15, 15.48], [1.43, 2.49, 16.61], [2.89, 3.33, 17.7], [4.21, 2.43, 29.01], [-0.12, 4.92, 29.13], [1.38, 4.12, 26.77], [-1.5, 4.12, 26.79], [-0.02, 3.31, 24.5], [2.86, 3.31, 24.5], [-1.42, 2.5, 22.24], [2.89, 0.0, 22.23], [1.48, 4.17, 19.95], [-1.44, 4.15, 19.92], [2.77, 4.92, 29.01], [1.32, 2.42, 29.13], [2.82, 1.63, 26.77], [-0.06, 1.63, 26.79], [1.42, 0.82, 24.5], [4.3, 0.82, 24.5], [0.02, 0.01, 22.23], [1.45, 2.5, 22.23], [2.92, 1.68, 19.95], [0.0, 1.66, 19.91]], "relaxed_positions_A": [[0.0, 1.67, 6.71], [1.44, 0.83, 8.91], [0.0, 0.0, 10.03], [0.0, 1.67, 11.17], [1.44, 0.83, 13.32], [0.0, 1.66, 15.46], [0.0, -0.0, 16.58], [1.43, 0.82, 17.74], [-1.44, 4.16, 6.71], [0.0, 3.33, 8.91], [-1.44, 2.5, 10.03], [-1.44, 4.16, 11.17], [0.0, 3.33, 13.32], [-1.44, 4.16, 15.46], [-1.44, 2.49, 16.58], [-0.01, 3.32, 17.74], [2.88, 1.67, 6.71], [4.32, 0.83, 8.91], [2.88, 0.0, 10.03], [2.88, 1.67, 11.17], [4.32, 0.83, 13.32], [2.87, 1.66, 15.47], [-0.0, 4.98, 16.61], [4.33, 0.83, 17.71], [1.44, 4.16, 6.71], [2.88, 3.33, 8.91], [1.44, 2.5, 10.03], [1.44, 4.16, 11.17], [2.88, 3.33, 13.32], [1.43, 4.15, 15.47], [1.44, 2.49, 16.61], [2.89, 3.33, 17.71], [4.2, 2.42, 29.05], [-0.14, 4.91, 29.17], [1.36, 4.11, 26.8], [-1.52, 4.11, 26.82], [-0.04, 3.3, 24.53], [2.84, 3.3, 24.53], [-1.42, 2.5, 22.25], [2.89, 0.0, 22.24], [1.5, 4.18, 19.92], [-1.43, 4.16, 19.9], [2.76, 4.92, 29.05], [1.3, 2.41, 29.17], [2.8, 1.62, 26.8], [-0.08, 1.62, 26.82], [1.4, 0.81, 24.53], [4.28, 0.81, 24.53], [0.02, 0.0, 22.25], [1.45, 2.49, 22.24], [2.94, 1.69, 19.92], [0.01, 1.66, 19.9]], "largest_force_eV_per_A": 0.005}, "run_times": ["structure search with the learned potential PET-MAD and D3 (52 atoms): 93 s on 16 vCPUs (AMD EPYC).", "r²SCAN+rVV10 relaxation of a slab in our DFT code, 3 runs (20 to 52 atoms): 24 to 90 s each on 16 vCPUs (AMD EPYC).", "r²SCAN+rVV10 single point of a slab in our DFT code, 3 runs (20 to 52 atoms): 9 to 107 s each on 16 vCPUs (AMD EPYC, Intel Xeon)."]}